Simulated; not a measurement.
{"formula": "Co2P2O7", "space_group": "P-1", "property": "orbital make-up of the electronic states", "method": {"name": "r²SCAN+U (U = 2.3 eV on Co), with Löwdin's projections of the states", "program": "our DFT code", "known_error": "In our tests on eleven compounds of Cr to Ni, VASP's U, which acts on other orbitals than our DFT code's, gave the d states 1 to 9 points more of the valence edge, in one made the lowest empty state another band's, and moved the d states' centre up by up to 0.4 eV and the anion's p down by up to 0.6 in the five where those were compared, while another choice of orbitals often changes a share by 10 to 60% of itself."}, "notes": ["Our DFT code projects the states on free atoms' orbitals, made orthogonal by Löwdin's method, and our own script averages over energy, so counts and shares are approximate.", "A shell's centre is the mean energy of the middle 80% of its filled states, over all its element's atoms, and its marks are the means around their 10% and 90% points. Its count includes its share of the bonds, so a formally empty shell has one too.", "Energies are from the valence-band top, and states are counted down to −12 eV. A shell may have gaps between its marks, so its centre is a mean and needn't be a level. Weight in a distant band can pull a mark far out, and the centre too.", "The U lowers the filled states of the shell that it acts on and raises the empty ones, so these figures depend on its size.", "The shares of the highest filled and the lowest empty state are means over any states that are degenerate with them. Those within 0.3 eV can differ, since a flatter band nearby can outweigh that state.", "The rest of the states lies in shells that aren't named, such as most elements' outer s, or in no orbital, as between the atoms. Most metals' empty p shells aren't projected on, so their neighbours' counts and shares take in part of that weight.", "The remaining notes are on the crystal's structure and ground state.", "The crystal's structure is within 0.1 Å of space group C2/m.", "In our tests on oxides, the gap in r²SCAN with a U missed measured ones by 0.5 eV on average, and was about as often too wide as too narrow.", "r²SCAN+U can choose the wrong magnetic order, or give one to a crystal that really has none."], "caution": "Some of these results are doubtful; see the notes after them.", "structure": {"cell": {"a": 4.496, "b": 5.278, "c": 5.306, "alpha": 103.89, "beta": 97.86, "gamma": 98.05}, "sites": [["Co", "2i", 0.4953, 0.3082, 0.6871], ["P", "2i", 0.0926, 0.7794, 0.7838], ["O", "1a", 0, 0, 0], ["O", "2i", 0.2126, 0.379, 0.376], ["O", "2i", 0.2757, 0.6173, 0.9258], ["O", "2i", 0.2803, 0.9233, 0.6241]], "relaxed_in": "r²SCAN+U (U = 2.3 eV on Co)", "starting_structure": "a calculated one from the Materials Project"}, "values": {"filled_shells": {"Co 3d": {"electrons_per_atom": 7.2, "centre_eV": -2.33, "lower_mark_eV": -5.1, "upper_mark_eV": -0.2}, "P 3p": {"electrons_per_atom": 1.1, "centre_eV": -6.27, "lower_mark_eV": -10.5, "upper_mark_eV": -2.8}, "O 2p": {"electrons_per_atom": 5.1, "centre_eV": -3.74, "lower_mark_eV": -7.6, "upper_mark_eV": -1.0}}, "shares_within_0.3_eV_of_the_valence_band_top_percent": {"Co 3d": 69, "O 2p": 28, "the rest": 2}, "shares_within_0.3_eV_of_the_conduction_band_bottom_percent": {"Co 3d": 95, "O 2p": 3, "the rest": 2}, "shares_of_the_highest_filled_state_percent": {"Co 3d": 60, "O 2p": 39, "the rest": 1}, "shares_of_the_lowest_empty_state_percent": {"Co 3d": 95, "O 2p": 2, "P 3p": 1, "the rest": 2}}, "ground_state": {"method": "r²SCAN+U", "program": "our DFT code", "energy_above_hull_meV_per_atom": 8, "magnetic_order": "antiferromagnetic"}, "notes_on_the_results": {"notes": ["What a shell has below the lowest energy that is counted, as in the 2s bands of N, O and F, is left out, so its count can be short. That limit may run through a band here, so the marks and centres of P 3p may depend on it.", "The remaining notes are on the crystal's structure and ground state.", "The crystal lies 8 meV per atom above another structure of this formula, a measured one (COD 2006658) in space group P2_1/c.", "The electrons with a U may settle in several states, and this is the lowest that a search found in this cell."]}, "run_times": {"this_property": ["Our DFT code, r²SCAN+U single point with density of states (22 atoms, 75 k-points, 847-point k-mesh for the density of states, spin-polarised): 62 s on 16 vCPUs (AMD EPYC)."]}}